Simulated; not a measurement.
{"formula": "Nb3Se4", "space_group": "C2/m", "property": "Bader charges", "method": {"name": "r²SCAN, with Bader's analysis of the density", "program": "our DFT code", "known_error": "In our tests on over 100 crystals, our DFT code's and VASP's mean charges of an element differed by 0.01 e in the median, and by about 0.3 e at most, in perchlorates, where our DFT code's match a calculation with all the electrons."}, "notes": ["Sites are numbered by element in the order of the structure's list, and are given only where an element's atoms differ by 0.05 e or more.", "A Bader charge is not an oxidation state: in a salt it's usually smaller, and in an alloy it also counts how the atoms share the space.", "Our own script averages the atoms' charges, and gives any maximum of the density on a bond between two like atoms of a non-metal or metalloid to those atoms.", "Electrons between the atoms, as in an electride, count as an atom's unless the density has a maximum there.", "The remaining notes are on the crystal's structure and ground state.", "r²SCAN can give a metal moments that are too large, or that the real one lacks, and can choose the wrong order."], "structure": {"cell": {"a": 14.166, "b": 3.495, "c": 6.372, "beta": 114.68}, "sites": [["Nb", "2a", 0, 0, 0], ["Nb", "4i", 0.2562, 0, 0.3245], ["Se", "4i", 0.105, 0, 0.4509], ["Se", "4i", 0.36, 0, 0.0213]], "relaxed_in": "r²SCAN", "starting_structure": "a guess, made by putting other elements into another crystal's structure, and relaxing or resizing it with learned potentials"}, "values": {"mean_charges_e": {"Nb": 1.3, "Se": -0.97}, "charges_of_unlike_sites_e": {"Nb1": 1.4, "Nb2": 1.24, "Se1": -0.91, "Se2": -1.03}, "mean_basin_volumes_Å3": {"Nb": 14.8, "Se": 24.7}}, "ground_state": {"method": "r²SCAN", "program": "our DFT code", "energy_above_hull_meV_per_atom": 56, "magnetic_order": "antiferromagnetic"}, "notes_on_the_results": {"notes": ["The remaining notes are on the crystal's structure and ground state.", "The crystal lies 56 meV per atom above another structure of this formula, a measured one (COD 1528080) in space group P6_3/m."]}, "run_times": {"this_property": ["Our DFT code, r²SCAN single point with Bader charges (14 atoms, 7×7×7 k-mesh, spin-polarised): 89 s on 16 vCPUs (AMD EPYC)."]}}